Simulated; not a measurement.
{"formula": "VCuAl2", "space_group": "P4/mmm", "property": "orbital make-up of the electronic states", "method": {"name": "r²SCAN, with Löwdin's projections of the states", "program": "our DFT code", "known_error": "In our tests on 61 crystals, our DFT code and VASP agreed within 0.05 eV on a centre and 1 point on a share nine times in ten, but another choice of orbitals often changes a share by 10 to 60% of itself, and typically moves a centre by 0.1 eV, or by 0.3 for an early metal's d and 0.7 for a metal's p."}, "notes": ["Our DFT code projects the states on free atoms' orbitals, made orthogonal by Löwdin's method, and our own script averages over energy, so counts and shares are approximate.", "A shell's centre is the mean energy of the middle 80% of its filled states, over all its element's atoms, and its marks are the means around their 10% and 90% points. Its count includes its share of the bonds, so a formally empty shell has one too.", "Energies are from the Fermi level, and states are counted down to −12 eV, or −17 for V 3d and Al 3p. A shell may have gaps between its marks, so its centre is a mean and needn't be a level. Weight in a distant band can pull a mark far out, and the centre too.", "Densities of states are of both spins, and are converged to about 5%, except beside narrow peaks and in dips. Those at the Fermi level are averaged over about 0.1 eV, so beside a steep edge they take in its tail.", "The rest of the states lies in shells that aren't named, such as most elements' outer s, or in no orbital, as between the atoms. Most metals' empty p shells aren't projected on, so their neighbours' counts and shares take in part of that weight.", "The remaining notes are on the crystal's structure and ground state.", "r²SCAN can give a metal moments that are too large, or that the real one lacks, and can choose the wrong order."], "structure": {"cell": {"a": 3.95, "c": 3.492}, "sites": [["V", "1a", 0, 0, 0], ["Cu", "1c", 0.5, 0.5, 0], ["Al", "2e", 0, 0.5, 0.5]], "relaxed_in": "r²SCAN", "starting_structure": "a calculated one from the Alexandria database"}, "values": {"filled_shells": {"V 3d": {"electrons_per_atom": 4.2, "centre_eV": -1.96, "lower_mark_eV": -4.7, "upper_mark_eV": -0.6}, "Cu 3d": {"electrons_per_atom": 9.7, "centre_eV": -3.95, "lower_mark_eV": -4.9, "upper_mark_eV": -2.7}, "Al 3p": {"electrons_per_atom": 2.4, "centre_eV": -4.12, "lower_mark_eV": -8.0, "upper_mark_eV": -1.4}}, "states_at_the_fermi_level_per_eV_per_atom": 0.33, "mean_states_per_eV_per_atom_in_ranges_from_the_fermi_level": {"−1.5 to 0 eV": 0.44, "−0.3 to 0 eV": 0.26, "0 to 0.3 eV": 0.42, "0 to 1.5 eV": 0.67}, "shares_at_the_fermi_level_percent": {"V 3d": 65, "Al 3p": 18, "Cu 3d": 3, "the rest": 13}, "states_at_the_fermi_level_per_eV_per_atom_of_its_element": {"V 3d": 0.87, "Cu 3d": 0.04, "Al 3p": 0.12}}, "ground_state": {"method": "r²SCAN", "program": "our DFT code", "energy_above_hull_meV_per_atom": 0, "magnetic_order": "antiferromagnetic"}, "notes_on_the_results": {"notes": ["Within 1.5 eV of the Fermi level the density of states, per eV and atom and averaged over about 0.1 eV, is highest (0.94) at +0.80 eV. It stays above half of that from +0.23 to +1.43 eV. Within 1.5 eV of the Fermi level it is lowest (0.21) at −0.30 eV."]}, "run_times": {"this_property": ["Our DFT code, r²SCAN single point with density of states (8 atoms, 490 k-points, 2,736-point k-mesh for the density of states, spin-polarised): 22 s on 16 vCPUs (AMD EPYC)."]}}